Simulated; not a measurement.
{"formula": "TiZnSn", "space_group": "Cmmm", "property": "Bader charges", "method": {"name": "r²SCAN, with Bader's analysis of the density", "program": "our DFT code", "known_error": "In our tests on over 100 crystals, our DFT code's and VASP's mean charges of an element differed by 0.01 e in the median, and by about 0.3 e at most, in perchlorates, where our DFT code's match a calculation with all the electrons."}, "notes": ["A Bader charge is not an oxidation state: in a salt it's usually smaller, and in an alloy it also counts how the atoms share the space.", "Our own script averages the atoms' charges, and gives any maximum of the density on a bond between two like atoms of a non-metal or metalloid to those atoms.", "Electrons between the atoms, as in an electride, count as an atom's unless the density has a maximum there.", "The values leave out spin–orbit coupling."], "values": {"mean_charges_e": {"Ti": 1.09, "Zn": -0.34, "Sn": -0.75}, "mean_basin_volumes_Å3": {"Ti": 12.3, "Zn": 16.2, "Sn": 24.2}}, "structure": {"cell": {"a": 4.023, "b": 12.971, "c": 4.043}, "sites": [["Ti", "4i", 0, 0.3488, 0], ["Zn", "2a", 0, 0, 0], ["Zn", "2c", 0.5, 0, 0.5], ["Sn", "4j", 0, 0.1633, 0.5]], "relaxed_in": "r²SCAN", "starting_structure": "a calculated one from the Alexandria database"}, "ground_state": {"method": "r²SCAN", "program": "our DFT code", "energy_above_hull_meV_per_atom": 62, "magnetic_order": "none"}, "run_times": {"this_property": ["Our DFT code, r²SCAN single point with Bader charges (6 atoms, 864 k-points): 23 s on 4 vCPUs (AMD EPYC)."]}}